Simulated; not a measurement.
{"formula": "Ag2WS4", "space_group": "P-42m", "property": "electronic permittivity and Born charges", "method": {"name": "HSE06 perturbation theory, with the ions held, on the structure from r²SCAN+rVV10", "program": "dft", "known_error": "In our tests of HSE06 on 19 crystals without moments, the electronic permittivity was typically 2% from the measured one, and at worst 35% too low."}, "notes": ["The indices and the reflectance, at normal incidence, hold well below the gap and above the vibrations, and the polarisability is by Clausius and Mossotti's relation. A single permittivity is a mean over directions, and the single index and the reflectance follow from the mean electronic permittivity. The principal indices are listed lowest first, and the birefringence is their spread.", "Tensors have x along a and y in the plane of a and b, and a Born tensor is that of the atom at its site's listed position, with a row for each direction of the field.", "The structure's stability wasn't tested in HSE06.", "The values leave out spin–orbit coupling.", "The remaining notes are on the crystal's structure and ground state.", "r²SCAN+rVV10 puts Cu's and Ag's filled d levels too high, so such a compound's gap is typically 0.6 to 1.1 eV too narrow, and can close."], "caution": "Some of these results are doubtful; see the notes after them.", "structure": {"cell": {"a": 5.859, "c": 5.283}, "sites": [["Ag", "2e", 0.5, 0, 0], ["W", "1a", 0, 0, 0], ["S", "4n", 0.2129, 0.2129, 0.2614]], "relaxed_in": "r²SCAN+rVV10", "starting_structure": "a guess, made by putting other elements into another crystal's structure, and relaxing or resizing it with learned potentials"}, "values": {"electronic_permittivity": 4.67, "refractive_index": 2.16, "principal_refractive_indices": [2.022, 2.226, 2.226], "birefringence": 0.205, "reflectance_below_the_gap": 0.135, "electronic_polarisability_Å3_per_formula_unit": 23.8, "electronic_permittivity_tensor": [[4.96, 0, 0], [0, 4.96, 0], [0, 0, 4.09]], "born_charges_e": [{"site": "Ag", "mean": 0.31, "tensor": [[0.17, 0, 0], [0, 0.38, 0], [0, 0, 0.38]]}, {"site": "W", "mean": 2.45, "tensor": [[2.76, 0, 0], [0, 2.76, 0], [0, 0, 1.81]]}, {"site": "S", "mean": -0.77, "tensor": [[-0.83, -0.5, -0.75], [-0.5, -0.83, -0.75], [-0.61, -0.61, -0.64]]}]}, "ground_state": {"method": "r²SCAN+rVV10", "program": "dft", "energy_above_hull_meV_per_atom": 128, "magnetic_order": "none"}, "notes_on_the_results": {"notes": ["Where the gap without exact exchange is narrow or closed, as it is here, HSE06's electronic permittivity can be far off.", "The remaining notes are on the crystal's structure and ground state.", "Another structure of this formula, one built by analogy with a form of Cu₂WS₄, in space group I-42m, lies 21 meV per atom below the crystal."]}, "run_times": {"this_property": ["HSE06 single point (7 atoms, 48 k-points): 11 s on 16 vCPUs (AMD EPYC).", "HSE06 DFPT permittivity and Born charges with their ground state (7 atoms, 48 k-points, further k-points of its own for the field's response): 2.0 min on 16 vCPUs (Intel Xeon).", "Together these used 35 vCPU-minutes."]}}